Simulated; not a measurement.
{"formula": "BiIrS", "space_group": "P2_13", "property": "vacancy", "of": {"defect": "Bi vacancy", "ends_as": "S on Bi's site beside a vacancy of S", "charge": 0}, "method": {"name": "r²SCAN supercell, relaxed in a fixed cell", "program": "dft", "known_error": "In 25 pure metals the vacancy's energy was 0.3 eV from the measured one on average and up to 1.1 eV off, and five vacancies other than O's in compounds with a gap were 0.2 to 1.1 eV too low; no alloy or metallic compound was checked, and of magnetic compounds only two oxides, whose O vacancies were 0.3 and 0.9 eV too high."}, "notes": ["It is in a supercell of 72 atoms that repeats every 10.7 Å.", "In the compound the chemical potential of Bi is at most its element's, and wherever it is lower, the vacancy costs less by as much.", "Only the neutral defect was calculated, though in a crystal with a gap a charged one may cost less.", "The values leave out spin–orbit coupling.", "The remaining notes are on the crystal's structure and ground state.", "Without spin–orbit coupling, the gap in r²SCAN of a compound of Pb, Bi or Po can be far wider than the real one, as it is in PbTe and Bi₂Te₃.", "With spin–orbit coupling a gap in r²SCAN is usually too narrow, so it needn't be nearer the real one than the gap without."], "structure": {"cell": {"a": 6.185}, "sites": [["Bi", "4a", 0.3711, 0.3711, 0.3711], ["Ir", "4a", 0.0217, 0.0217, 0.0217], ["S", "4a", 0.6175, 0.6175, 0.6175]], "relaxed_in": "r²SCAN", "starting_structure": "a calculated one from the Materials Project"}, "values": {"formation_energy_with_its_atom_put_in_its_element_eV": 3.31, "the_same_with_no_atom_moved_eV": 4.34, "element_as": "rhombohedral Bi (space group R-3m)", "change_of_net_moment_muB": null}, "ground_state": {"method": "r²SCAN", "program": "dft", "energy_above_hull_meV_per_atom": 0, "magnetic_order": "none"}, "notes_on_the_results": {"notes": ["Relaxing moves the nearest atoms: 1 S by 2.55 Å inwards; 3 Ir by 0.17 Å inwards. One S atom moves into the empty site and leaves its own, so the defect is an antisite beside a vacancy of S. The distances that shorten by 0.4 Å or more, to under 3.6 Å, are 3 Ir–S from 4.09 to 2.53 Å and 3 S–S from 5.69 to 3.46 Å.", "It has no moment in this cell, where both spins share an odd number of electrons equally, though a lone vacancy would have at least one unpaired. The crystal's gap in r²SCAN is 0.96 eV, and the vacancy leaves 1.0 electrons in it, about 0.5 eV above the valence band, and 1.0 empty states in it, about 0.5 eV above the valence band.", "A learned potential (PET-OMat) gave DFT its first guess, and found no other low minimum by pushing the atoms around this vacancy. Three further starting structures for DFT had a new bond between two of the vacancy's anions, or one anion moved into the empty site. One of the second kind gave the lowest form. Also relaxed: the same site from a starting structure with an anion in the empty site, 0.50 eV higher (its largest move is S's 3.27 Å, its shortest new contact is Ir–S at 2.46 Å and its highest filled level lies about 0.5 eV above the valence band); the same site from its first guess, 0.61 eV higher (its largest move is S's 0.16 Å and its highest filled level lies about 0.3 eV above the valence band)."]}, "run_times": {"this_property": ["The learned potential PET-OMat, relaxations of a supercell with a vacancy (71 atoms, 1 defect position): 42 s on 16 vCPUs (AMD EPYC).", "r²SCAN relaxation in a fixed cell, 8 runs (4 k-points): from 24 s (71 atoms, 5 steps) to 94 s (71 atoms, spin-polarised, 5 steps) on 16 vCPUs (AMD EPYC), summing to 6.7 min.", "r²SCAN single point, 11 runs (71 atoms): from 16 s (4 k-points) to 61 s (16 k-points) on 16 vCPUs (AMD EPYC), summing to 7.1 min.", "r²SCAN single point, 2 runs (12 atoms): 9 s (24 k-points) and 32 s (96 k-points) on 4 vCPUs (AMD EPYC).", "Together these used 3.9 vCPU-hours.", "Its runs, timed or not, include those on the perfect crystal, but not any shared ones behind its element's energy."]}}